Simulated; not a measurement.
{"formula": "Au2Zn2Sn", "space_group": "P4/mbm", "property": "Mössbauer parameters", "of": {"nucleus": "119Sn"}, "method": {"name": "r²SCAN", "program": "dft", "known_error": "In our tests its isomer shifts missed 27 measured ones by 0.12 mm/s on average, and its splittings were typically a quarter off, and too large for tin(II)."}, "notes": ["The parameters are for atoms at rest. Velocities are for the γ ray of 23.87 keV. The splitting has the sign of eQVzz, for the excited level's tabulated quadrupole moment Q of −132 mb (Stone, IAEA, INDC(NDS)-0833, 2021).", "The isomer shift is against CaSnO₃ or SnO₂, from the density at the nucleus by a straight line that is fitted to the measured shifts of 27 sites. How well it ranks similar crystals hasn't been tested.", "Spin–orbit coupling is left out, which can move the gradients at and beside Au and Sn. In our tests it moved some heavy elements' by next to nothing, and Bi's in Bi₂Se₃ by over half."], "structure": {"cell": {"a": 7.878, "c": 2.916}, "sites": [["Au", "4g", 0.1699, 0.6699, 0], ["Zn", "4h", 0.3745, 0.8745, 0.5], ["Sn", "2a", 0, 0, 0]], "relaxed_in": "r²SCAN", "starting_structure": "a calculated one from the Alexandria database"}, "values": {"sites": {"Sn": {"isomer_shift_mm_per_s": 2.58, "quadrupole_splitting_mm_per_s": 1.15, "Vzz_1e21_V_per_m2": -13.8, "asymmetry": 0, "Vzz_axis": "along c (towards a neighbouring Sn)"}}}, "ground_state": {"method": "r²SCAN", "program": "dft", "energy_above_hull_meV_per_atom": 81, "magnetic_order": "none"}, "notes_on_the_results": {"notes": ["By Löwdin's projections, Sn's valence shell holds 1.67 s and 2.88 p electrons, of which the p orbital along the axis of Vzz holds 0.89 electrons, and the two across it 1.00 each on average. These counts move charge from anions to cations, so they compare only between sites with like neighbours, and to about 0.03 electron. In our tests an imbalance of under 0.2 electron followed the gradient poorly. In a few test crystals an s electron was worth about +3.6 mm/s of shift, and a p electron −0.4."]}, "run_times": {"this_property": ["r²SCAN single point with electric field gradients (10 atoms, 2,176 k-points): 16 s on 16 vCPUs (Intel Xeon).", "r²SCAN single point with electric field gradients (10 atoms, 960 k-points): 35 s on 4 vCPUs (Intel Xeon).", "r²SCAN single point (10 atoms, 500 k-points): 42 s on 4 vCPUs (Intel Xeon).", "Together these used 9.4 vCPU-minutes."]}}